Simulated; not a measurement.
{"defect": "a vacancy of O", "place": "0.2 Å into the Si from interface 4, the lower (001) face of Si under SiO₂", "stack": "Hf₀.₅Zr₀.₅O₂/SiO₂ on Si(001)", "series": ["the O vacancy in a stack of Hf₀.₅Zr₀.₅O₂/SiO₂ on Si(001), by its depth at interface 4, the lower (001) face of Si under SiO₂"], "model": "The clean cell has 289 atoms and is 10.9 × 10.9 Å in the plane. It repeats 16 Å of Si, 6 Å of amorphous SiO₂, 10 Å of amorphous Hf₀.₅Zr₀.₅O₂ and 6 Å of amorphous SiO₂, with no vacuum. The cell is a periodic stack of 16 Å of Si(001), at its own r²SCAN lattice in the plane, and 10 Å of amorphous Hf₀.₅Zr₀.₅O₂, of about 7.5 g/cm³, with 6 Å of amorphous SiO₂ between them on each side. The channel's two faces have 24 Si–O and 4 Si–H bonds, and 2 Si–Si between their own atoms. The film has just enough oxygen to close every shell. The learned potentials NEP89 and PET-MAD melted the film and cooled it over about 160 ps, with restraints that kept the faces' chosen bonds, the layers and a small dipole, and kept it from crystallising. It was chosen from several such quenches for a clean gap and a weak field in the channel, in r²SCAN, as HfO₂/SiO₂ on Si(001), whose elements were then changed. r²SCAN made and undid 12 defects in it, to let it settle, and relaxed its atoms and its period. A real interface has many local structures, and this is only one model.", "method": "Plane-wave PAW DFT in our DFT code, with waves that fade out about a cutoff of 510 eV and end at 561, the one k-point (¼, ¼, ¼) and 0.01 eV of Gaussian smearing. The meta-GGA r²SCAN and the screened hybrid HSE06 each relaxed all the atoms, at a fixed lattice. The learned potential PET-MAD, which knows no charge, relaxed 48 starts near this site and proposed 14 forms. Rough neutral single points, and then the relaxed states' orbitals, suggested which charges could be stable with the Fermi level between about -1.6 and 2.7 eV on HSE06's scale below. No charge past ±4 was tried, nor past ±2 in a cell that differs from the clean one only by an O atom or an added H. r²SCAN relaxed the likeliest forms, and some that were built by rule, with the charge +2, +1, 0, −1 or −2. In each charge that it held, it also relaxed any new form among the lowest two that another learned potential found from those forms and 32 or more distortions. That search had two rounds, whose starts and forms are counted together, repeats included. The second had more and other distortions, and handed up to twice as many forms to r²SCAN. HSE06 relaxed the lowest of them and further starts, with the charge 0, −1 or −2. Each charge's lowest state was then solved again, in every functional, with a free spin and a search for lower electronic states. A charge counts only if it stays at the defect. Its periodic images are removed by this study's own solution of Komsa and Pasquarello's model, with a Gaussian charge and a fitted dipole between layers of calculated permittivity, lined up at the far atoms. As a check, HSE06 relaxed each state again in a cell of twice the area, without that search. A layer's band edges are calculated apart, in the same functional on a k-mesh, and lined up by the potential at its inner atoms. They are the bulk material's, and lack a thin layer's confinement, though a monolayer's are those of the lone sheet. A crystal's have r²SCAN's shift from spin–orbit coupling, which nothing else has, and a glass's lie in the tails of its bands. No energy has vibrations or temperature.", "known_errors": "Against 10 measured levels of dangling bonds at Si and SiC under SiO₂, HSE06 was 0.58 eV off on average (28% of the gap). That failed our check, as it did no better between like cases than predicting no change. On Si its +1/0 levels were on average 0.31 eV too low (28%), and its 0/−1 levels 0.13 eV too high (12%). On SiC those of a C adatom over a second-layer C, which may not be the measured centre, were 2.01 eV too high (62%). Against 46 measured levels of main-group defects in bulk crystals, placed in the middle of such stacks' channels, HSE06 gave a value for 43, and was 0.13 eV off on average (7% of the gap). That missed our marks, but beat predicting no change between like cases. Against 24 measured levels of transition metals placed likewise, HSE06 was 0.18 eV off on average (13% of the gap). That passed our check. Against 9 measured levels in insulators, which are less surely assigned, HSE06 gave a value for 7, and was 0.54 eV off on average (8% of the insulator's calculated gap), mostly too low. That missed our marks, but beat predicting no change between like cases. Against 36 measured valence offsets at insulators, HSE06 was 0.73 eV off on average (36% of their size), mostly too low. That missed our marks, but beat predicting no change between like cases. HSE06's isotropic hyperfine couplings were a median of 22% from 9 measured ones. That missed our marks, but beat predicting no change between like cases. This stack's HSE06 barrier for holes from Si into amorphous SiO₂, as a mean over its interfaces, is 0.60 eV (13%) under the median of 4 laboratories' measurements. This stack's HSE06 barrier for electrons from the valence edge of Si into amorphous SiO₂, as a mean over its interfaces, is 0.63 eV (15%) under the median of 2 laboratories' measurements. A 4×4 k-mesh moved r²SCAN's formation energies of seven defects by up to 0.03 eV (about 1%) in a stack on Si that is 12 Å wide, and a Si vacancy's by 0.18 eV (about 5%) in one of 11 Å. The search for forms had one round unless the method says two, and it can miss a lower one, above all in a glass. After one round, a harder search put some charge over 0.1 eV lower in r²SCAN in 18 of 70 random defects, by 0.55 eV on average (19% of those formation energies) and up to 1.3. After two, a third round did so in 8 of 50 others, by 0.47 eV on average (23% of those formation energies) and up to 1.0. A state with fewer than two unpaired electrons had our DFT code's light search for lower electronic states, and its standard one lowered none of 180 such states. In 139 defects, VASP's r²SCAN levels on the same structures differed by 0.02 eV on average (0.8% of the first layer's HSE06 gap).", "notes": ["At a level outside the gap of Si, one of the two charges would in time give its carrier to those bands. It stays at the defect here, since this thin cell's gap is wider or its own atoms hold it."], "conventions": "Edges, levels and orbitals count from each functional's own valence edge of Si, where that layer comes nearest to the defect. A formation energy has the Fermi level there, and exchanges atoms with O₂ molecules. Atoms keep their numbers in the clean stack. The near atoms' places count from the defect's centre, with z across the layers. Each is at its periodic image nearest that, so a bond may cross the cell's edge. An IAO charge is an atom's charge in our DFT code's intrinsic atomic orbitals. A distortion includes any shift of whole layers against each other, which so small a cell can exaggerate.", "the_site_in_the_clean_stack_in_HSE06": {"atoms": [{"atom": "O109", "bonds_angstrom": ["Si 1.628", "Si 1.633"], "bond_angles_degrees": [165.1], "iao_charge": -0.92}], "distances_between_its_neighbours_angstrom": [3.23]}, "band_edges_eV": {"HSE06": {"Si": {"valence": 0.0, "conduction": 1.13}, "amorphous Hf₀.₅Zr₀.₅O₂": {"valence": -3.29, "conduction": 2.02}, "amorphous SiO₂": {"valence": -3.77, "conduction": 3.7}}, "HISS": {"Si": {"valence": 0.0, "conduction": 1.41}, "amorphous Hf₀.₅Zr₀.₅O₂": {"valence": -3.7, "conduction": 2.41}, "amorphous SiO₂": {"valence": -4.29, "conduction": 4.25}}, "TASK": {"Si": {"valence": 0.0, "conduction": 1.0}, "amorphous Hf₀.₅Zr₀.₅O₂": {"valence": -3.05, "conduction": 1.95}, "amorphous SiO₂": {"valence": -3.57, "conduction": 4.93}}, "r²SCAN": {"Si": {"valence": 0.0, "conduction": 0.76}, "amorphous Hf₀.₅Zr₀.₅O₂": {"valence": -2.8, "conduction": 1.42}, "amorphous SiO₂": {"valence": -3.19, "conduction": 3.18}}, "G₀W₀ from HSE06, in the bulk crystal, on HSE06's scale, with no like correction to the defect's levels": {"known_error": "G₀W₀'s edges aren't shown to be better than the hybrids'. It has no vertex terms or vibrations, its gap of Si is 1.41 eV, or 26% over the 1.12 measured at room temperature, and a start from r²SCAN made seven crystals' gaps 6 to 15% narrower.", "Si": {"valence": -0.55, "conduction": 0.86}}}, "lowest held charges as the Fermi level rises through the gap of Si": {"HSE06": ["0"], "HISS": ["0"], "TASK": ["0"], "r²SCAN": ["0"]}, "charge_transition_levels": [{"charges": "0/−1", "eV": {"HSE06": 2.63, "HISS": 2.96, "TASK": 2.62, "r²SCAN": 2.29}, "against Si": {"over the conduction edge": ["HSE06", "HISS", "TASK", "r²SCAN"]}, "in_HSE06": {"both_charges_can_be_the_lowest": false, "mass_weighted_distortion_angstrom_root_u": 11.3, "note": "The two charges differ in their bonds, so the distortion and any relaxation energy include that rebonding, which may have a barrier.", "from the edges of Si, eV": {"over_valence": 2.63, "under_conduction": -1.51}, "from the edges of amorphous Hf₀.₅Zr₀.₅O₂, eV": {"over_valence": 5.92, "under_conduction": -0.61}, "from the edges of amorphous SiO₂, eV": {"over_valence": 6.41, "under_conduction": 1.07}, "at the fixed atoms of charge −1": {"vertical_level_eV": 0.21, "relaxation_energy_eV": 2.42}, "eV in a cell of twice the area": 2.59}}, {"charges": "0/−2", "eV": {"HSE06": 1.97, "HISS": 2.32, "TASK": 1.96, "r²SCAN": 1.68}, "against Si": {"over the conduction edge": ["HSE06", "HISS", "TASK", "r²SCAN"]}, "in_HSE06": {"both_charges_can_be_the_lowest": true, "mass_weighted_distortion_angstrom_root_u": 12.5, "note": "The two charges differ in their bonds, so the distortion and any relaxation energy include that rebonding, which may have a barrier.", "from the edges of Si, eV": {"over_valence": 1.97, "under_conduction": -0.84}, "from the edges of amorphous Hf₀.₅Zr₀.₅O₂, eV": {"over_valence": 5.25, "under_conduction": 0.05}, "from the edges of amorphous SiO₂, eV": {"over_valence": 5.74, "under_conduction": 1.73}, "eV in a cell of twice the area": 1.94}}, {"charges": "−1/−2", "eV": {"HSE06": 1.3, "HISS": 1.68, "TASK": 1.3, "r²SCAN": 1.06}, "against Si": {"over the conduction edge": ["HSE06", "HISS", "TASK", "r²SCAN"]}, "in_HSE06": {"both_charges_can_be_the_lowest": false, "mass_weighted_distortion_angstrom_root_u": 3.4, "that without the shift of the whole Si against the rest": 2.8, "from the edges of Si, eV": {"over_valence": 1.3, "under_conduction": -0.17}, "from the edges of amorphous Hf₀.₅Zr₀.₅O₂, eV": {"over_valence": 4.59, "under_conduction": 0.72}, "from the edges of amorphous SiO₂, eV": {"over_valence": 5.07, "under_conduction": 2.4}, "at the fixed atoms of charge −2": {"vertical_level_eV": 0.82, "relaxation_energy_eV": 0.48}, "eV in a cell of twice the area": 1.28}}], "U = E(q+1) + E(q−1) − 2E(q), in eV, by q": {"−1": {"HSE06": -1.33, "HISS": -1.28, "TASK": -1.31, "r²SCAN": -1.23}}, "charge_states": [{"charge": "0", "formation_energy_eV": {"HSE06": 4.51, "HISS": 4.89, "r²SCAN": 4.69}, "in_HSE06": {"net_spin_moment_mu_B": 0, "atoms": [{"atom": "Si1", "bonds_angstrom": {"O111": 1.686, "Si9": 2.342, "Si10": 2.418, "Si2": 2.54}, "bond_angles_degrees": [99.9, 100.6, 105.6, 109.5, 117.6, 122.9], "iao_charge": 0.52, "iao_charge_in_the_clean_stack": 1.06}, {"atom": "Si2", "bonds_angstrom": {"O112": 1.678, "Si12": 2.392, "Si13": 2.411, "Si1": 2.54}, "bond_angles_degrees": [101.4, 102.2, 108.8, 112.3, 113.8, 117.2], "iao_charge": 0.54, "iao_charge_in_the_clean_stack": 1.06}], "distances_across_the_defect_angstrom": {"Si1–Si2": 2.54}, "new_bonds_angstrom": {"Si1–Si2": 2.54}, "largest_move_of_a_host_atom_angstrom": {"within 5 Å": 0.35, "beyond": 0.06}, "included_correction_for_periodic_images_eV": 0.0, "near_atoms_angstrom": {"Si2": [0.92, 0.88, 0.2], "Si1": [-1.01, -0.77, 0.28], "O112": [1.35, 1.27, -1.37], "O111": [-1.92, -0.99, -1.13], "O194": [-0.44, 0.16, -2.82], "Si228": [1.18, 0.38, -2.72], "Si10": [0.02, -2.61, 1.47], "Si12": [0.12, 2.65, 1.59], "Si13": [2.73, 0.01, 1.53], "Si9": [-2.68, 0.04, 1.71], "Si243": [-1.96, -0.41, -2.64], "Si18": [1.42, -1.37, 2.91], "O152": [2.29, -0.82, -2.58], "Si17": [-1.33, 1.44, 3.0], "O113": [-1.04, 3.55, -1.17], "H114": [1.89, -3.71, -0.94], "Si26": [0.06, 0.01, 4.27]}}, "change of HSE06's formation energy in a cell of twice the area, eV": 0.01}, {"charge": "−1", "formation_energy_eV": {"HSE06": 7.14, "HISS": 7.85, "r²SCAN": 6.98}, "in_HSE06": {"net_spin_moment_mu_B": 1, "atoms": [{"atom": "Si1", "bonds_angstrom": {"O111": 1.696, "Si9": 2.36, "Si10": 2.472}, "bond_angles_degrees": [96.8, 98.6, 123.7], "iao_charge": 0.31, "iao_charge_in_the_clean_stack": 1.06}, {"atom": "Si2", "bonds_angstrom": {"O112": 1.668, "Si12": 2.35, "Si13": 2.353}, "bond_angles_degrees": [106.2, 119.2, 122.0], "iao_charge": 0.53, "iao_charge_in_the_clean_stack": 1.06}], "distances_across_the_defect_angstrom": {"Si1–Si2": 5.34}, "largest_move_of_a_host_atom_angstrom": {"within 5 Å": 1.32, "beyond": 0.15}, "hirshfeld_spins": {"Si2": 0.53}, "hyperfine_couplings_MHz": [{"atom": "Si2", "isotope": "Si-29", "isotropic": -406.7, "principal_values": [-535.0, -344.7, -340.4]}, {"atom": "Si18", "isotope": "Si-29", "isotropic": -42.2, "principal_values": [-53.5, -37.2, -36.0]}, {"atom": "Si17", "isotope": "Si-29", "isotropic": -40.5, "principal_values": [-51.4, -35.6, -34.5]}, {"atom": "O112", "isotope": "O-17", "isotropic": -32.3, "principal_values": [-46.4, -25.8, -24.7]}], "localised_orbitals": [{"eV": 0.11, "spin": "up", "filling": 1.0, "share_on_the_near_atoms": 0.67, "largest_shares": {"Si2": 0.35, "Si12": 0.06}}, {"eV": 0.29, "spin": "down", "filling": 1.0, "share_on_the_near_atoms": 0.61, "largest_shares": {"Si1": 0.33, "Si10": 0.09, "Si8": 0.07, "Si9": 0.06}}, {"eV": 0.3, "spin": "up", "filling": 1.0, "share_on_the_near_atoms": 0.64, "largest_shares": {"Si1": 0.3, "Si10": 0.09, "Si8": 0.06, "Si9": 0.05}}], "included_correction_for_periodic_images_eV": -0.05, "near_atoms_angstrom": {"O112": [1.41, 1.35, -1.39], "Si2": [1.78, 1.63, 0.21], "O194": [-0.48, 0.09, -2.66], "O111": [-2.23, -1.15, -1.23], "Si228": [1.14, 0.37, -2.64], "Si1": [-2.18, -1.96, 0.26], "Si10": [-0.08, -2.6, 1.4], "Si12": [0.18, 2.68, 1.58], "Si9": [-2.72, -0.14, 1.66], "Si13": [2.84, 0.03, 1.56], "Si243": [-2.04, -0.45, -2.63], "Si17": [-1.3, 1.32, 2.87], "Si18": [1.39, -1.38, 2.82], "O152": [2.26, -0.82, -2.54], "O113": [-1.06, 3.57, -1.16], "Si26": [0.08, -0.02, 4.23], "H114": [1.92, -3.68, -0.89]}}, "change of HSE06's formation energy in a cell of twice the area, eV": -0.03, "higher_forms_without_the_electronic_search": {"r²SCAN": [{"eV_higher": 0.07, "net_spin_moment_mu_B": 1}, {"eV_higher": 0.23, "net_spin_moment_mu_B": 1}]}}, {"charge": "−2", "formation_energy_eV": {"HSE06": 8.44, "HISS": 9.53, "r²SCAN": 8.05}, "in_HSE06": {"net_spin_moment_mu_B": 0, "atoms": [{"atom": "Si1", "bonds_angstrom": {"O111": 1.709, "Si9": 2.358, "Si10": 2.469}, "bond_angles_degrees": [97.3, 98.8, 122.4], "iao_charge": 0.28, "iao_charge_in_the_clean_stack": 1.06}, {"atom": "Si2", "bonds_angstrom": {"O112": 1.735, "Si13": 2.386, "Si12": 2.386}, "bond_angles_degrees": [96.6, 112.1, 114.8], "iao_charge": 0.25, "iao_charge_in_the_clean_stack": 1.06}], "distances_across_the_defect_angstrom": {"Si1–Si2": 5.69}, "largest_move_of_a_host_atom_angstrom": {"within 5 Å": 1.32, "beyond": 0.19}, "localised_orbitals": [{"eV": 0.62, "spin": "both", "filling": 1.0, "share_on_the_near_atoms": 0.63, "largest_shares": {"Si1": 0.33, "Si10": 0.09, "Si8": 0.06, "Si9": 0.06}}, {"eV": 0.91, "spin": "both", "filling": 1.0, "share_on_the_near_atoms": 0.72, "largest_shares": {"Si2": 0.39, "Si12": 0.09, "Si13": 0.08}}], "included_correction_for_periodic_images_eV": -0.18, "near_atoms_angstrom": {"O112": [1.48, 1.42, -1.43], "O194": [-0.44, 0.13, -2.69], "O111": [-2.18, -1.12, -1.23], "Si2": [2.02, 1.88, 0.15], "Si228": [1.18, 0.43, -2.63], "Si1": [-2.18, -1.95, 0.27], "Si10": [-0.11, -2.61, 1.43], "Si12": [0.22, 2.59, 1.55], "Si13": [2.74, 0.06, 1.52], "Si9": [-2.75, -0.14, 1.67], "Si243": [-1.99, -0.42, -2.62], "Si17": [-1.32, 1.33, 2.86], "Si18": [1.38, -1.38, 2.82], "O152": [2.28, -0.79, -2.56], "O113": [-1.08, 3.56, -1.15], "Si26": [0.05, -0.03, 4.22], "H114": [1.87, -3.69, -0.87]}}, "change of HSE06's formation energy in a cell of twice the area, eV": -0.05, "higher_forms_without_the_electronic_search": {"r²SCAN": [{"eV_higher": 0.05, "net_spin_moment_mu_B": 0}]}}], "to_add_to_HSE06's_formation_energies_eV": {"with O from amorphous SiO₂ that is in equilibrium with the element Si": -4.29}, "charges_tried_and_not_held": {"r²SCAN": {"+2": "a hole lay in the stack's own filled states, wholly or in part", "+1": "a hole lay in the stack's own filled states, wholly or in part"}}, "agreement_of_the_functionals": {"formation_energies_of_one_sign": "3 of 3"}, "run_times": ["r²SCAN relaxation in our DFT code, 18 runs (288 to 289 atoms): 153 to 3,307 s each on 16 vCPUs (AMD EPYC, Intel Xeon, Intel Xeon 6975P-C).", "search of the defect's forms with the learned potential PET-MAD, 2 runs (288 atoms): 430 to 459 s each on 16 vCPUs (AMD EPYC, Intel Xeon).", "r²SCAN single point with a search for lower states in our DFT code, 4 runs (288 to 289 atoms): 189 to 1,736 s each on 32 vCPUs (AMD EPYC, AMD EPYC 9755, Intel Xeon).", "r²SCAN rough single points on the proposed forms in our DFT code, 4 runs (288 atoms): 117 to 453 s each on 16 vCPUs (AMD EPYC, Intel Xeon).", "r²SCAN relaxation in our DFT code (288 atoms): 22 s on one H100.", "relaxations with a learned potential, and not DFT, 6 runs (288 atoms): 6 to 12 s each on one shared H100.", "HSE06 relaxation in our DFT code, 4 runs (288 to 289 atoms): 354 to 1,488 s each on 32 vCPUs (AMD EPYC).", "HSE06 single point with a search for lower states in our DFT code, 6 runs (288 to 289 atoms): 1,105 to 3,001 s each on 32 vCPUs (AMD EPYC, Intel Xeon).", "HISS single point with a search for lower states in our DFT code, 4 runs (288 to 289 atoms): 1,364 to 2,179 s each on 32 vCPUs (AMD EPYC).", "TASK single point with a search for lower states in our DFT code, 4 runs (288 to 289 atoms): 173 to 966 s each on 32 vCPUs (AMD EPYC, Intel Xeon).", "HSE06 relaxation in our DFT code (578 atoms): 70 s on one H200.", "HSE06 relaxation in our DFT code, 3 runs (577 atoms): 65 to 133 s each on one H100."]}